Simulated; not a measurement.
{"molecule": "MoClBr2", "what": "How dibromochloromolybdenum ionises, takes up an electron and breaks into ions, in the gas", "formula": "Br2ClMo", "about": "Each species is calculated as one molecule in vacuum, in its lowest form found. Molecules are chosen to fill series, and some have never been made.", "series": ["The ions of MClBr2, in the gas", "The ions of MoBr2X, in the gas", "The ions of MoClX2, in the gas", "The ions of MoClₙBr2, in the gas", "The ions of MoCl₃₋ₙBrₙ, in the gas", "The ions of MoClBrₙ, in the gas", "Ions by the loss of Cl from MClBr2, in the gas", "Ions by the loss of X from MoBr2X, in the gas", "Ions by the loss of Cl from MoClX2, in the gas", "Ions by the loss of Cl from MoClₙBr2, in the gas", "Ions by the loss of Cl from MoCl₃₋ₙBrₙ, in the gas", "Ions by the loss of Cl from MoClBrₙ, in the gas", "Ions by the loss of Br from MClBr2, in the gas", "Ions by the loss of Br from MoBr2X, in the gas", "Ions by the loss of X from MoClX2, in the gas", "Ions by the loss of Br from MoClₙBr2, in the gas", "Ions by the loss of Br from MoCl₃₋ₙBrₙ, in the gas", "Ions by the loss of Br from MoClBrₙ, in the gas"], "method": {"program": "PySCF 2.15.1, with density fitting. Our own code converges most of its orbitals, by direct minimisation, moves the atoms, and does some of its sums in a faster order.", "structures": "Relaxed in ωB97X-D3(BJ) and def2-TZVP (def2-SVP on C and H past 12 atoms), with core potentials beyond Kr, and with diffuse s and p functions for an anion. Differences of its forces gave the harmonic vibrations. Hirshfeld's charges and spins rest on spherical, spin-restricted Hartree–Fock atoms in their ground configurations, with fractional fillings.", "search": "A neutral's shapes, conformers and spins were searched with the learned potential OrbMol-v2, and then with DFT. Each ion was relaxed in its likely spins, first in def2-SVP, from the neutral's structure, from forms that the potential proposed and, with up to 8 atoms, from stretched and bent ones. It's the lowest form that any start reached, even if its bonds changed. Other isomers weren't searched for, and may lie lower.", "energies": "Differences of single points on those structures, with all electrons and scalar relativity (X2C), in x2c-TZVPPall with diffuse s, p and d functions (on H, x2c-TZVPall with a diffuse s). Each electronic state is the lowest found in ωB97X-D3(BJ), and the other methods start from it. Open shells are unrestricted, and so is a singlet where that was found to lower it. The main method is ωB97M-V, whose VV10 term is added after convergence, and B2GP-PLYP is a double hybrid. Each species has the spin that is lowest in ωB97M-V, unless all three other functionals put another lower. PBE0, and r²SCAN more so, tend to spread a hole or an extra electron too widely, which makes such ions too stable. An anion counts only if it holds its electron, in ωB97M-V and at its own structure, since the energy of one that doesn't depends on the basis.", "CCSD(T)": "On BHandHLYP's determinant of the same state, in x2c-QZVPPall with diffuse s to f functions (on H, x2c-TZVPPall with diffuse s and p). The empty orbitals are cut to the natural ones with fillings over about 10⁻⁴, and MP2 adds the rest. The valence is correlated, with the outer core of groups 1 to 12 and the filled d shell of groups 13 and 14. It isn't extrapolated to a complete basis.", "shared_terms": "Every method's value includes the same spin–orbit shift, from two-component X2C with Boettger's screening, in a split-valence basis, with 30% exact and 70% non-collinear Slater exchange, whose spin part is scaled where a transition metal's spin would otherwise change. In tests that scaling itself lowered a state by up to 0.14 eV (2% of an ionisation energy), and which states had it isn't recorded. The shift can also miss much of a degenerate level's lowering, which matters most in small radicals of heavy metals. Adiabatic values and thresholds are for 0 K, with the same unscaled zero-point energies. Vertical ones have none. An affinity is positive where the anion lies below the neutral.", "neutrals_whose_search_was_refined_in_PBE0-D3(BJ)_in_dft": ["MoBr2"]}, "checks_against_measurements": ["On 24 measured vertical ionisation energies of transition metals' compounds (d⁰ and d¹⁰ halides and oxides, metallocenes and two carbonyls), ωB97M-V is off by a mean of 0.22 eV (2.3%), which passes the limit of 5% that was set beforehand, as do its trends. It had no case like this one, so this counts as unchecked.", "On 23 measured adiabatic ionisation energies of transition metals' compounds (small oxides, carbonyls, Cp compounds and three monofluorides), ωB97M-V is off by a mean of 0.22 eV (2.9%), which passes the limit of 5% that was set beforehand, as do its trends. It had no case like this one, so this counts as unchecked.", "On 36 measured adiabatic electron affinities of transition metals' compounds (mostly oxides and carbonyls, with only two halides), ωB97M-V is off by a mean of 0.20 eV (9.8%), which passes the limit of 12% that was set beforehand, as do its trends. It had no case like this one, so this counts as unchecked.", "On 14 measured vertical detachment energies (two thirds of them of metal halides' closed-shell anions), ωB97M-V is off by a mean of 0.13 eV (2.7%), but that is too few to judge. It gave no value for 1 more. Its mean signed error is -2.0%, and its largest is 0.22 eV. Its differences between related molecules are 17% off, and 5 of the 5 that are clearly not zero have the right sign. The other methods' mean errors are PBE0-D3(BJ) 11.1% on 14, r²SCAN-D4 15.0% on 14, B2GP-PLYP-D3(BJ) 5.4% on 14, CCSD(T) 1.2% on 14.", "On 16 measured thresholds of dissociative ionisation (of halomethanes, three hydrides and three carbonyls), ωB97M-V is off by a mean of 0.25 eV (2.1%), which passes the limit of 3% that was set beforehand, as do its trends. It had no case like this one, so this counts as unchecked.", "Vertical affinities and the other thresholds have no check of their own."], "check_of_the_search": "120 of these molecules, of up to 25 atoms, were drawn at random and calculated again from other starts, with twice the search. Of 63 main-group ones, 59 kept their ionisation energies and adiabatic affinity within 0.05 eV (about 0.5% of an ionisation energy), and in 1 a value changed by over 0.2 eV or only one search found the ion. Of 57 with a transition metal, 54 kept their ionisation energies and adiabatic affinity within 0.05 eV (about 0.5% of an ionisation energy), and in none a value changed by over 0.2 eV or only one search found the ion.", "check_in_a_second_code": "Psi4 1.11 repeated ωB97M-V's single points for 56 small molecules drawn at random, from its own first guess and with no search for the electronic state. Of 99 adiabatic ionisation energies and affinities, 88 agree within 0.02 eV (about 0.2% of an ionisation energy, or 1% of an affinity), and 9 differ by over 0.1 eV. In 8 of those Psi4's total energies are the higher, as they would be if it stopped in a higher state. The median difference is 0.3 meV. ", "ionisation": {"vertical_ionisation_energy": {"eV": {"ωB97M-V": 9.1, "PBE0-D3(BJ)": 8.92, "r²SCAN-D4": 8.64, "B2GP-PLYP-D3(BJ)": 8.73, "CCSD(T)": 8.85}, "agreement": "They agree on its sign, and span 0.46 eV (5% of ωB97M-V's).", "of_which_eV": {"spin–orbit": -0.04}}, "adiabatic_ionisation_energy": {"eV": {"ωB97M-V": 8.92, "PBE0-D3(BJ)": 8.74, "r²SCAN-D4": 8.54, "B2GP-PLYP-D3(BJ)": 8.58, "CCSD(T)": 8.74}, "agreement": "They agree on its sign, and span 0.38 eV (4% of ωB97M-V's).", "of_which_eV": {"zero-point": 0.0, "spin–orbit": -0.02}}, "the_ion's_relaxation_from_the_neutral's_structure_in_ωB97M-V_eV": -0.21, "the_orbital_that_is_emptied_in_ωB97M-V": {"percent_on": {"Mo 4d": 70, "Cl 3p": 18, "Br 4p": 10}, "rms_radius_Å": 1.6, "without_that_electron_it_is_a": "triplet"}}, "attachment": {"vertical_electron_affinity": {"eV": {"ωB97M-V": 2.01, "PBE0-D3(BJ)": 1.94, "r²SCAN-D4": 1.83, "B2GP-PLYP-D3(BJ)": 1.88, "CCSD(T)": 1.98}, "agreement": "They agree on its sign, and span 0.18 eV (9% of ωB97M-V's).", "of_which_eV": {"spin–orbit": -0.01}}, "adiabatic_electron_affinity": {"eV": {"ωB97M-V": 2.7, "PBE0-D3(BJ)": 2.55, "r²SCAN-D4": 2.45, "B2GP-PLYP-D3(BJ)": 2.52, "CCSD(T)": 2.65}, "agreement": "They agree on its sign, and span 0.25 eV (9% of ωB97M-V's).", "of_which_eV": {"zero-point": 0.02, "spin–orbit": -0.01}}, "anion's_vertical_detachment_energy": {"eV": {"ωB97M-V": 3.25, "PBE0-D3(BJ)": 3.12, "r²SCAN-D4": 2.97, "B2GP-PLYP-D3(BJ)": 3.08, "CCSD(T)": 3.17}, "agreement": "They agree on its sign, and span 0.28 eV (9% of ωB97M-V's).", "of_which_eV": {"spin–orbit": -0.01}}, "the_ion's_relaxation_from_the_neutral's_structure_in_ωB97M-V_eV": -0.67, "the_extra_electron's_orbital_in_the_relaxed_anion_in_ωB97M-V": {"percent_on": {"Mo 4d": 64, "Br 4p": 22, "Cl 3p": 10, "beyond the free atoms' filled and partly filled shells": 4}, "rms_radius_Å": 1.8, "without_that_electron_it_is_a": "quartet"}}, "breaking": {"a_threshold_is": "The least energy that an electron has to bring, for two parts at rest in their lowest forms. An ion can appear later than that, since no barrier or rate of breaking is calculated, and attachment happens only at the molecule's resonances, which aren't calculated either. A negative threshold means that the step gives out energy. To break a bond into neutrals or an ion pair, an electron usually has to excite the molecule first, which can take several eV more than the energy given. Only the breaks that are listed were calculated, and another, such as one within a ligand or the loss of H2 or HX, may need less.", "breaks": [{"parts": [{"species": "MoBr2", "name": "molybdenum dibromide", "spins": {"MoBr2": "quintet", "MoBr2⁺": "quartet", "MoBr2⁻": "sextet"}, "in_ωB97M-V_eV": {"adiabatic ionisation energy": 8.54, "adiabatic electron affinity": 2.59}}, {"species": "Cl", "name": "chlorine atom", "spins": {"Cl": "doublet", "Cl⁺": "triplet", "Cl⁻": "singlet"}, "in_ωB97M-V_eV": {"adiabatic ionisation energy": 12.99, "adiabatic electron affinity": 3.59}}], "thresholds": [{"bond dissociation energy at 0 K": "MoClBr2 → MoBr2 + Cl", "eV": {"ωB97M-V": 3.89, "PBE0-D3(BJ)": 3.92, "r²SCAN-D4": 4.02, "B2GP-PLYP-D3(BJ)": 3.98, "CCSD(T)": 3.9}, "agreement": "They agree on its sign, and span 0.13 eV (3% of ωB97M-V's).", "of_which_eV": {"zero-point": -0.04, "spin–orbit": -0.04}}, {"dissociative ionisation": "e⁻ + MoClBr2 → MoBr2⁺ + Cl + 2 e⁻", "eV": {"ωB97M-V": 12.43, "PBE0-D3(BJ)": 12.34, "r²SCAN-D4": 12.32, "B2GP-PLYP-D3(BJ)": 12.3, "CCSD(T)": 12.32}, "agreement": "They agree on its sign, and span 0.13 eV (1% of ωB97M-V's).", "of_which_eV": {"zero-point": -0.03, "spin–orbit": -0.05}, "dissociation_energy_of_MoClBr2⁺_into_these_in_ωB97M-V_eV": 3.51}, {"dissociative ionisation": "e⁻ + MoClBr2 → MoBr2 + Cl⁺ + 2 e⁻", "eV": {"ωB97M-V": 16.87, "PBE0-D3(BJ)": 16.89, "r²SCAN-D4": 17.05, "B2GP-PLYP-D3(BJ)": 16.87, "CCSD(T)": 16.8}, "agreement": "They agree on its sign, and span 0.25 eV (1% of ωB97M-V's).", "of_which_eV": {"zero-point": -0.04, "spin–orbit": -0.01}, "dissociation_energy_of_MoClBr2⁺_into_these_in_ωB97M-V_eV": 7.96}, {"dissociative attachment": "e⁻ + MoClBr2 → MoBr2⁻ + Cl", "eV": {"ωB97M-V": 1.3, "PBE0-D3(BJ)": 1.33, "r²SCAN-D4": 1.48, "B2GP-PLYP-D3(BJ)": 1.42, "CCSD(T)": 1.21}, "agreement": "They agree on its sign, and span 0.27 eV (21% of ωB97M-V's).", "of_which_eV": {"zero-point": -0.05, "spin–orbit": -0.03}, "dissociation_energy_of_MoClBr2⁻_into_these_in_ωB97M-V_eV": 3.99}, {"dissociative attachment": "e⁻ + MoClBr2 → MoBr2 + Cl⁻", "eV": {"ωB97M-V": 0.3, "PBE0-D3(BJ)": 0.4, "r²SCAN-D4": 0.45, "B2GP-PLYP-D3(BJ)": 0.47, "CCSD(T)": 0.37}, "agreement": "They agree on its sign, and span 0.17 eV (57% of ωB97M-V's).", "of_which_eV": {"zero-point": -0.04, "spin–orbit": 0.0}, "dissociation_energy_of_MoClBr2⁻_into_these_in_ωB97M-V_eV": 3.0}, {"ion pair": "e⁻ + MoClBr2 → MoBr2⁺ + Cl⁻ + e⁻", "eV": {"ωB97M-V": 8.84, "PBE0-D3(BJ)": 8.82, "r²SCAN-D4": 8.75, "B2GP-PLYP-D3(BJ)": 8.79, "CCSD(T)": 8.8}, "agreement": "They agree on its sign, and span 0.09 eV (1% of ωB97M-V's).", "of_which_eV": {"zero-point": -0.03, "spin–orbit": -0.01}}]}, {"parts": [{"species": "MoClBr", "name": "bromochloromolybdenum", "spins": {"MoClBr": "quintet", "MoClBr⁺": "quartet", "MoClBr⁻": "sextet"}, "in_ωB97M-V_eV": {"adiabatic ionisation energy": 8.61, "adiabatic electron affinity": 2.47}}, {"species": "Br", "name": "bromine atom", "spins": {"Br": "doublet", "Br⁺": "triplet", "Br⁻": "singlet"}, "in_ωB97M-V_eV": {"adiabatic ionisation energy": 11.71, "adiabatic electron affinity": 3.23}}], "thresholds": [{"bond dissociation energy at 0 K": "MoClBr2 → MoClBr + Br", "eV": {"ωB97M-V": 3.21, "PBE0-D3(BJ)": 3.34, "r²SCAN-D4": 3.44, "B2GP-PLYP-D3(BJ)": 3.42, "CCSD(T)": 3.3}, "agreement": "They agree on its sign, and span 0.23 eV (7% of ωB97M-V's).", "of_which_eV": {"zero-point": -0.03, "spin–orbit": -0.15}}, {"dissociative ionisation": "e⁻ + MoClBr2 → MoClBr⁺ + Br + 2 e⁻", "eV": {"ωB97M-V": 11.82, "PBE0-D3(BJ)": 11.86, "r²SCAN-D4": 11.85, "B2GP-PLYP-D3(BJ)": 11.86, "CCSD(T)": 11.82}, "agreement": "They agree on its sign, and span 0.04 eV (0% of ωB97M-V's).", "of_which_eV": {"zero-point": -0.02, "spin–orbit": -0.16}, "dissociation_energy_of_MoClBr2⁺_into_these_in_ωB97M-V_eV": 2.91}, {"dissociative ionisation": "e⁻ + MoClBr2 → MoClBr + Br⁺ + 2 e⁻", "eV": {"ωB97M-V": 14.92, "PBE0-D3(BJ)": 15.09, "r²SCAN-D4": 15.25, "B2GP-PLYP-D3(BJ)": 15.09, "CCSD(T)": 14.97}, "agreement": "They agree on its sign, and span 0.33 eV (2% of ωB97M-V's).", "of_which_eV": {"zero-point": -0.03, "spin–orbit": -0.2}, "dissociation_energy_of_MoClBr2⁺_into_these_in_ωB97M-V_eV": 6.0}, {"dissociative attachment": "e⁻ + MoClBr2 → MoClBr⁻ + Br", "eV": {"ωB97M-V": 0.73, "PBE0-D3(BJ)": 0.85, "r²SCAN-D4": 1.0, "B2GP-PLYP-D3(BJ)": 0.96, "CCSD(T)": 0.73}, "agreement": "They agree on its sign, and span 0.27 eV (37% of ωB97M-V's).", "of_which_eV": {"zero-point": -0.04, "spin–orbit": -0.14}, "dissociation_energy_of_MoClBr2⁻_into_these_in_ωB97M-V_eV": 3.43}, {"dissociative attachment": "e⁻ + MoClBr2 → MoClBr + Br⁻", "eV": {"ωB97M-V": -0.03, "PBE0-D3(BJ)": 0.08, "r²SCAN-D4": 0.12, "B2GP-PLYP-D3(BJ)": 0.19, "CCSD(T)": 0.04}, "agreement": "They leave its sign open, as one is within 0.05 eV of zero, and span 0.22 eV.", "of_which_eV": {"zero-point": -0.03, "spin–orbit": 0.01}, "dissociation_energy_of_MoClBr2⁻_into_these_in_ωB97M-V_eV": 2.67}, {"ion pair": "e⁻ + MoClBr2 → MoClBr⁺ + Br⁻ + e⁻", "eV": {"ωB97M-V": 8.59, "PBE0-D3(BJ)": 8.6, "r²SCAN-D4": 8.52, "B2GP-PLYP-D3(BJ)": 8.62, "CCSD(T)": 8.55}, "agreement": "They agree on its sign, and span 0.10 eV (1% of ωB97M-V's).", "of_which_eV": {"zero-point": -0.02, "spin–orbit": 0.0}}]}], "notes": ["In ωB97M-V the lowest dissociative ionisation here is e⁻ + MoClBr2 → MoClBr⁺ + Br + 2 e⁻, at 11.82 eV. It's the lowest in the other methods too.", "In ωB97M-V the lowest dissociative attachment here is e⁻ + MoClBr2 → MoClBr + Br⁻, at -0.03 eV. It's the lowest in the other methods too."]}, "structures": [{"species": "MoClBr2", "spin": "quartet", "⟨S²⟩_in_ωB97M-V": 3.77, "spins_relaxed": ["doublet", "quartet"], "starts_relaxed": {"by the learned potential": 22, "by DFT": 10}, "in_ωB97X-D3(BJ)": {"parts": [{"part": "Mo", "count": 1, "Hirshfeld_charge_e": 0.5, "Hirshfeld_spin": 2.7}, {"part": "Cl", "count": 1, "distances_Å": {"Mo–Cl": 2.233}, "Hirshfeld_charge_e": -0.18, "Hirshfeld_spin": 0.1}, {"part": "Br", "count": 2, "distances_Å": {"Mo–Br": 2.375}, "Hirshfeld_charge_e": -0.16, "Hirshfeld_spin": 0.1}], "angles_degrees": {"Br–Mo–Br": [119], "Br–Mo–Cl": [120]}, "zero_point_energy_eV": 0.079, "harmonic_wavenumbers_cm⁻¹": "56 66 84 272 349 442", "atoms_Å": "Mo 0.000 0.000 0.000; Cl 0.508 -2.172 0.120; Br -2.148 0.688 -0.745; Br 1.606 1.639 0.613"}}, {"species": "MoClBr2⁺", "spin": "triplet", "⟨S²⟩_in_ωB97M-V": 2.02, "spins_relaxed": ["singlet", "triplet", "quintet"], "electronic_energies_of_other_low_spins_over_this_one_eV": {"singlet": {"ωB97M-V": 0.22, "PBE0-D3(BJ)": 0.28, "r²SCAN-D4": 0.21, "B2GP-PLYP-D3(BJ)": 0.25, "note": "This is a mixture of spins (⟨S²⟩ is 0.80 in ωB97M-V), so the pure singlet's gap may differ much. It's probably about twice as large."}}, "starts_relaxed": {"by the learned potential": 44, "by DFT": 17}, "in_ωB97X-D3(BJ)": {"parts": [{"part": "Mo", "count": 1, "Hirshfeld_charge_e": 0.75, "Hirshfeld_spin": 1.81}, {"part": "Cl", "count": 1, "distances_Å": {"Mo–Cl": 2.151}, "Hirshfeld_charge_e": 0.06, "Hirshfeld_spin": 0.01}, {"part": "Br", "count": 1, "distances_Å": {"Mo–Br": 2.305}, "Hirshfeld_charge_e": 0.07, "Hirshfeld_spin": 0.15}, {"part": "Br", "count": 1, "distances_Å": {"Mo–Br": 2.289}, "Hirshfeld_charge_e": 0.12, "Hirshfeld_spin": 0.03}], "angles_degrees": {"Br–Mo–Br": [113], "Br–Mo–Cl": [118, 129]}, "zero_point_energy_eV": 0.082, "harmonic_wavenumbers_cm⁻¹": "16 37 88 317 372 499", "atoms_Å": "Mo 0.000 0.000 0.000; Cl 0.321 -2.125 0.101; Br -2.077 0.732 -0.679; Br 1.399 1.714 0.589"}}, {"species": "MoClBr2⁻", "spin": "quintet", "⟨S²⟩_in_ωB97M-V": 6.01, "spins_relaxed": ["singlet", "triplet", "quintet"], "starts_relaxed": {"by the learned potential": 44, "by DFT": 18}, "in_ωB97X-D3(BJ)": {"parts": [{"part": "Mo", "count": 1, "Hirshfeld_charge_e": 0.26, "Hirshfeld_spin": 3.57}, {"part": "Cl", "count": 1, "distances_Å": {"Mo–Cl": 2.391}, "Hirshfeld_charge_e": -0.43, "Hirshfeld_spin": 0.14}, {"part": "Br", "count": 1, "distances_Å": {"Mo–Br": 2.536}, "Hirshfeld_charge_e": -0.44, "Hirshfeld_spin": 0.14}, {"part": "Br", "count": 1, "distances_Å": {"Mo–Br": 2.486}, "Hirshfeld_charge_e": -0.4, "Hirshfeld_spin": 0.15}], "angles_degrees": {"Br–Mo–Br": [107], "Br–Mo–Cl": [106, 147]}, "zero_point_energy_eV": 0.06, "harmonic_wavenumbers_cm⁻¹": "17 66 77 214 265 324", "atoms_Å": "Mo 0.000 0.000 0.000; Cl 1.015 -2.142 0.311; Br -2.077 1.296 -0.663; Br 1.729 1.688 0.586"}}], "run_times": ["search over shapes, conformers and spins, with the learned potential OrbMol-v2, 2 runs (3 to 4 atoms): 12 s each on 4 vCPUs (AMD EPYC, Intel Xeon).", "ωB97X-D3(BJ) relaxations of a neutral species, with its vibrations, and its single points in four functionals and with spin–orbit coupling, and its ions at that structure, its Hartree–Fock orbitals and its dipole in small fields, in PySCF, 5 runs (1 to 4 atoms): 18 to 1,827 s each on 4 vCPUs (AMD EPYC).", "CCSD(T) in a quadruple-zeta basis, in PySCF, 6 runs (4 atoms): 549 to 1,261 s each on 16 vCPUs (AMD EPYC, Intel Xeon).", "search over the ions' shapes, conformers and spins, with the learned potential OrbMol-v2, 3 runs (3 to 4 atoms): 22 to 26 s each on 4 vCPUs (AMD EPYC, Intel Xeon).", "ωB97X-D3(BJ) relaxations of a cation, with its vibrations, and its single points in four functionals and with spin–orbit coupling, in PySCF, 5 runs (1 to 4 atoms): 14 to 1,773 s each on 4 vCPUs (AMD EPYC, Intel Xeon).", "ωB97X-D3(BJ) relaxations of an anion, with its vibrations, and its single points in four functionals and with spin–orbit coupling, in PySCF, 5 runs (1 to 4 atoms): 13 to 1,617 s each on 4 vCPUs (AMD EPYC).", "CCSD(T) in a quadruple-zeta basis, in PySCF, 12 runs (3 atoms): 208 to 489 s each on 8 vCPUs (AMD EPYC, Intel Xeon).", "CCSD(T) in a quadruple-zeta basis, in PySCF, 6 runs (1 atoms): 6 to 16 s each on 4 vCPUs (AMD EPYC)."]}